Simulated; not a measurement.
{"formula": "KZnBe3F9", "space_group": "P-6c2", "property": "electronic permittivity and Born charges", "method": {"name": "HSE06 perturbation theory, with the ions held, on the structure from r²SCAN", "program": "dft", "known_error": "In our tests of HSE06 on 19 crystals without moments, the electronic permittivity was typically 2% from the measured one, and at worst 35% too low."}, "notes": ["The indices and the reflectance, at normal incidence, hold well below the gap and above the vibrations, and the polarisability is by Clausius and Mossotti's relation. A single permittivity is a mean over directions, and the single index and the reflectance follow from the mean electronic permittivity. The principal indices are listed lowest first, and the birefringence is their spread.", "Tensors have x along a and y in the plane of a and b, and a Born tensor is that of the atom at its site's listed position, with a row for each direction of the field. An element's sites are numbered in the structure's order.", "The structure's stability wasn't tested in HSE06.", "The remaining notes are on the crystal's structure and ground state.", "The gap of a halide in r²SCAN is typically 25 to 35% too narrow, by our tests."], "structure": {"cell": {"a": 6.566, "c": 9.635}, "sites": [["K", "2a", 0, 0, 0], ["Zn", "2c", "1/3", "2/3", 0], ["Be", "6k", 0.4475, 0.0555, 0.25], ["F", "6k", 0.4237, 0.2833, 0.25], ["F", "12l", 0.0822, 0.4094, 0.1182]], "relaxed_in": "r²SCAN", "starting_structure": "a measured one from the Crystallography Open Database"}, "values": {"electronic_permittivity": 1.82, "refractive_index": 1.35, "principal_refractive_indices": [1.347, 1.352, 1.352], "birefringence": 0.005, "reflectance_below_the_gap": 0.022, "electronic_polarisability_Å3_per_formula_unit": 9.24, "electronic_permittivity_tensor": [[1.83, 0, 0], [0, 1.83, 0], [0, 0, 1.81]], "born_charges_e": [{"site": "K", "mean": 1.18, "tensor": [[1.23, 0, 0], [0, 1.23, 0], [0, 0, 1.06]]}, {"site": "Zn", "mean": 2.2, "tensor": [[2.15, 0, 0], [0, 2.15, 0], [0, 0, 2.3]]}, {"site": "Be", "mean": 1.84, "tensor": [[1.7, 0, 0], [0.11, 1.97, 0], [0, 0, 1.85]]}, {"site": "F1", "mean": -0.96, "tensor": [[-0.81, 0.18, 0], [0.14, -1.44, 0], [0, 0, -0.63]]}, {"site": "F2", "mean": -1.0, "tensor": [[-0.91, -0.12, 0.34], [-0.14, -0.93, 0.17], [0.33, 0.16, -1.17]]}]}, "ground_state": {"method": "r²SCAN", "program": "dft", "energy_above_hull_meV_per_atom": 0, "magnetic_order": "none"}, "run_times": {"this_property": ["HSE06 single point (28 atoms, 18 k-points): 28 s on 16 vCPUs (AMD EPYC).", "HSE06 DFPT permittivity and Born charges with their ground state (28 atoms, 18 k-points, further k-points of its own for the field's response): 48 s on 32 vCPUs (AMD EPYC).", "Together these used 33 vCPU-minutes."]}}